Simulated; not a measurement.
{"reaction": "SiBr(NMe2)3 → Si(NMe2)3 + Br", "what": "Loss of Br from bromotris(dimethylamino)silane as a radical, in the gas", "ligands": {"NMe2": "dimethylamido"}, "about": "Each species is calculated as one uncharged molecule in vacuum, in its lowest form found, whatever its form in a real solid, liquid or vapour. Molecules are chosen to fill series, and some have never been made.", "series": ["Loss of Br from MBr(NMe2)3 as a radical, in the gas", "Loss of X from Si(NMe2)3X as a radical, in the gas", "Loss of Br from SiBrZ3 as a radical, in the gas"], "method": {"program": "The DFT code, in Gaussian basis sets, with all electrons and scalar relativity (X2C).", "structures": "Shapes, conformers and spins were searched with the learned potential OrbMol-v2. The lowest few of each spin were then relaxed in PBE0-D3(BJ), which also gave the harmonic vibrations. That used x2c-TZVPPall on C and H, and the energies' basis on other atoms.", "energies": "Single points on those structures, each with a search for lower electronic states, in x2c-TZVPPall (quadruple zeta from K on) with added diffuse functions, and with no counterpoise correction. Open shells are unrestricted, and so is a singlet where that lowers it. Each species has the spin that is lowest in ωB97M-V, which is the main method. ωB97M(2) is a double hybrid.", "CCSD(T)": "On restricted Hartree–Fock orbitals, in x2c-TZVPPall, plus MP2's change on going to x2c-QZVPPall with added diffuse functions. Hf to Hg instead have cc-pwCVTZ-PP and cc-pwCVQZ-PP, with core potentials. The valence is correlated, with any shells just under it, and the rest is frozen. It isn't extrapolated to a complete basis.", "thermal_terms": "An ideal gas at 1 bar, of rigid rotors with PBE0-D3(BJ)'s unscaled harmonic vibrations. The entropy of modes under about 100 cm⁻¹ is damped by Grimme's formula. Only one conformer counts, so entropies and free energies of floppy molecules are rough. All the methods share these terms, and the spin–orbit shift.", "charges_and_bond_orders": "Intrinsic charges and spin populations come from the DFT code's own form of intrinsic atomic orbitals, and bond orders are Wiberg–Mayer indices in similar orbitals.", "spin_orbit_coupling": "Only degenerate radicals' first-order lowering is counted, from their PBE0 orbitals, or for a free atom from the DFT code's built-in PBE atom."}, "check_against_measurements": "On 36 measured main-group bond enthalpies (nearly all to H, halogens or alkyls, and none of them to Ga or In), ωB97M-V is off by a mean of 10 kJ/mol (3.1%), and passes the marks that were set beforehand. Its changes between like molecules are 18% off, and 40 of the 40 clear ones have the right sign. The other methods' mean errors are PBE0-D3(BJ) 4.7% on 39, r²SCAN-D4 5.4% on 39, ωB97M(2) 3.3%, CCSD(T) 3.3% on 38. Cases that the two ωB97M functionals were probably fitted to don't count for those.", "check_of_the_search": "Of 139 random reactions that were searched again, with 2.5 times the effort and other random starts, 0 of 263 species and 2 of 32 saddles came out over 4 kJ/mol lower. The largest fall in a barrier was 41 kJ/mol (13%). The reaction enthalpies moved by a mean of 0.1 kJ/mol (0.04%). That leaves out 1 whose repeat hadn't ended.", "products_less_reactants": {"enthalpy_at_298_K_kJ_per_mol": {"ωB97M-V": 426.4, "PBE0-D3(BJ)": 415.0, "r²SCAN-D4": 409.7, "ωB97M(2)": 429.0, "CCSD(T)": 425.6}, "agreement": "The 5 values agree on its sign. They span 19 kJ/mol, or 5% of ωB97M-V's.", "its_parts_kJ_per_mol": {"ωB97M-V electronic energy": 447.1, "spin–orbit shift": -15.4, "PBE0-D3(BJ) zero-point energy": -7.4, "heating to 298 K": 2.2}, "PBE0-D3(BJ)_entropy_at_298_K_J_per_mol_K": 138, "ωB97M-V_Gibbs_energy_at_1_bar_kJ_per_mol": {"298 K": 385, "500 K": 357, "700 K": 328}, "D3(BJ)_dispersion's_part_of_PBE0's_value_kJ_per_mol": 15.4}, "the_broken_bond_in_PBE0-D3(BJ)": {"ligand": "Br", "distances_Å": {"Si–Br": 2.273}, "bond_order": 0.77, "relaxed_force_constant_N_per_m": 163, "ligand's_intrinsic_charge_e": -0.36, "ligand's_Bader_charge_e": -0.75, "electronic_energy_to_part_the_unrelaxed_fragments_kJ_per_mol": 440, "their_relaxation_afterwards_kJ_per_mol": {"the rest": -5, "the ligand": 0}}, "ceilings_on_the_rate": {"method": "A rough ceiling, as no path was searched: the equilibrium constant, times the rate at which the two products would rejoin if every collision of hard spheres 5 Å across did so, and at most kT/h. A barrier to rejoining, a change of spin or the need to line up makes the real rate lower, perhaps by powers of ten. It's the forward rate alone, in the high-pressure limit, so a small molecule at a reactor's pressure can be far slower, and a surface far faster. The rates aren't checked against measurements, and an error of 10 kJ/mol changes one 8-fold at 300 °C. The methods share their entropies, whose error can be tenfold too, and isn't in the spread.", "200 °C": {"log10_of_the_rate_per_s": {"ωB97M-V": -30.1, "PBE0-D3(BJ)": -28.8, "r²SCAN-D4": -28.2, "ωB97M(2)": -30.4, "CCSD(T)": -30.0}, "spread_across_methods_in_powers_of_ten": 2.1, "in_ωB97M-V": {"set_by": "the products' parting", "ΔH_kJ_per_mol": 426, "log10_of_the_prefactor_of_exp(−ΔH/RT)_per_s": 17.0}}, "300 °C": {"log10_of_the_rate_per_s": {"ωB97M-V": -21.9, "PBE0-D3(BJ)": -20.9, "r²SCAN-D4": -20.4, "ωB97M(2)": -22.1, "CCSD(T)": -21.8}, "spread_across_methods_in_powers_of_ten": 1.8, "in_ωB97M-V": {"set_by": "the products' parting", "ΔH_kJ_per_mol": 426, "log10_of_the_prefactor_of_exp(−ΔH/RT)_per_s": 16.9}}, "400 °C": {"log10_of_the_rate_per_s": {"ωB97M-V": -16.1, "PBE0-D3(BJ)": -15.3, "r²SCAN-D4": -14.9, "ωB97M(2)": -16.3, "CCSD(T)": -16.1}, "spread_across_methods_in_powers_of_ten": 1.5, "in_ωB97M-V": {"set_by": "the products' parting", "ΔH_kJ_per_mol": 426, "log10_of_the_prefactor_of_exp(−ΔH/RT)_per_s": 16.9}}}, "species": [{"species": "SiBr(NMe2)3", "name": "bromotris(dimethylamino)silane", "formula": "C6H18BrN3Si", "spin": "singlet", "starts_relaxed": {"by the learned potential": 32, "by DFT, until clearly higher": 1}, "in_PBE0-D3(BJ)": {"bonds_to_the_centre": [{"ligand": "Br", "count": 1, "distances_Å": {"Si–Br": 2.273}, "bond_order": 0.77, "relaxed_force_constant_N_per_m": 163, "ligand's_intrinsic_charge_e": -0.36}, {"ligand": "NMe2", "count": 3, "distances_Å": {"Si–N": 1.701}, "bond_order": 0.86, "relaxed_force_constant_N_per_m": 453, "ligand's_intrinsic_charge_e": -0.34}], "angles_degrees": {"Br–Si–N": [106, 108], "N–Si–N": [110, 112, 113]}, "centre's_charge_e": {"intrinsic": 1.36, "Bader": 3.06}, "dipole_moment_D": 2.57, "highest_filled_level_eV": -6.44, "orbital_gap_eV": 6.13, "zero_point_energy_kJ_per_mol": 657.5, "entropy_at_298_K_J_per_mol_K": 547, "strongest_harmonic_infrared_bands_[cm⁻¹,km/mol]": [[1031, 457], [1239, 153], [1342, 190], [2992, 519], [3030, 233]], "atoms_Å": "Si 0.000 0.000 0.000; Br -1.861 1.173 -0.573; C -1.591 -2.269 -0.029; N -0.544 -1.498 0.594; C 0.049 -2.143 1.738; H -1.213 -3.228 -0.406; H -2.027 -1.723 -0.865; H -2.397 -2.486 0.683; H -0.708 -2.366 2.501; H 0.529 -3.092 1.462; H 0.805 -1.500 2.186; C 0.130 1.434 2.333; N 0.822 0.890 1.191; C 2.224 1.218 1.147; H 0.558 1.058 3.271; H 0.189 2.530 2.352; H -0.925 1.161 2.309; H 2.693 0.758 0.279; H 2.740 0.855 2.045; H 2.382 2.303 1.093; C 1.178 -1.391 -2.086; N 0.972 -0.147 -1.391; C 1.314 1.019 -2.171; H 0.580 -1.453 -3.006; H 2.231 -1.506 -2.369; H 0.908 -2.231 -1.447; H 2.374 1.001 -2.452; H 0.720 1.080 -3.092; H 1.132 1.930 -1.600"}}, {"species": "Si(NMe2)3", "name": "tris(dimethylamido)silicon", "formula": "C6H18N3Si", "spin": "doublet", "⟨S²⟩_in_ωB97M-V": 0.752, "starts_relaxed": {"by the learned potential": 32, "by DFT, until clearly higher": 1}, "in_PBE0-D3(BJ)": {"bonds_to_the_centre": [{"ligand": "NMe2", "count": 3, "distances_Å": {"Si–N": 1.728}, "bond_order": 0.89, "relaxed_force_constant_N_per_m": 370, "ligand's_intrinsic_charge_e": -0.33}], "angles_degrees": {"N–Si–N": [108, 110]}, "centre's_charge_e": {"intrinsic": 1.02, "Bader": 2.32}, "centre's_intrinsic_spin_population": 0.68, "dipole_moment_D": 0.96, "highest_filled_level_eV": -4.45, "orbital_gap_eV": 3.3, "zero_point_energy_kJ_per_mol": 650.1, "entropy_at_298_K_J_per_mol_K": 510, "strongest_harmonic_infrared_bands_[cm⁻¹,km/mol]": [[1016, 439], [1243, 182], [1325, 171], [2982, 630], [3016, 274]], "atoms_Å": "Si 0.000 0.000 0.000; C -2.294 -1.256 -1.024; N -1.234 -1.208 -0.052; C -1.082 -2.426 0.703; H -3.261 -1.434 -0.537; H -2.355 -0.309 -1.560; H -2.146 -2.060 -1.758; H -0.238 -2.343 1.391; H -0.901 -3.293 0.054; H -1.980 -2.638 1.297; C 0.064 0.941 -2.590; N -0.280 1.191 -1.214; C -0.769 2.521 -0.964; H -0.813 1.019 -3.247; H 0.477 -0.064 -2.700; H 0.816 1.653 -2.955; H -0.973 2.652 0.098; H -1.700 2.715 -1.516; H -0.042 3.284 -1.272; C 1.098 1.516 2.009; N -0.021 0.727 1.562; C -1.047 0.552 2.556; H 1.855 1.578 1.225; H 1.572 1.080 2.899; H 0.791 2.539 2.265; H -0.662 0.051 3.454; H -1.862 -0.047 2.151; H -1.459 1.520 2.874"}}, {"species": "Br", "name": "bromine atom", "formula": "Br", "smiles": "[Br]", "spin": "doublet", "⟨S²⟩_in_ωB97M-V": 0.752}], "run_times": ["search over shapes, conformers and spins, with the learned potential OrbMol-v2, 2 runs (28 to 29 atoms): 108 to 185 s each on 4 vCPUs (AMD EPYC).", "PBE0-D3(BJ) relaxations and vibrations, in the DFT code, 2 runs (28 to 29 atoms): 95 to 256 s each on 16 vCPUs (AMD EPYC).", "single points in four functionals, with PBE0's charges and bond orders, in the DFT code, 2 runs (28 to 29 atoms): 55 to 161 s each on 16 vCPUs (AMD EPYC).", "PBE0-D3(BJ) relaxations and vibrations, in the DFT code (1 atoms): 7 s on 4 vCPUs (Intel Xeon).", "single points in four functionals, with PBE0's charges and bond orders, in the DFT code (1 atoms): 12 s on 4 vCPUs (Intel Xeon).", "CCSD(T) in a triple-zeta basis, and MP2 in a quadruple-zeta one, in the DFT code, 2 runs (28 to 29 atoms): 53 to 60 s each on one H200.", "CCSD(T) in a triple-zeta basis, and MP2 in a quadruple-zeta one, in the DFT code (1 atoms): 4 s on 4 vCPUs (AMD EPYC).", "PBE0-D3(BJ) single points of the two unrelaxed fragments, in the DFT code (28 atoms): 12 s on 8 vCPUs (AMD EPYC)."]}